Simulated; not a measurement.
{"property": "adsorption energy", "adsorbate": "Ti(NMe2)4", "adsorbate_name": "tetrakis(dimethylamido)titanium", "adsorbate_formula": "C8H24N4Ti", "surface": "Ru(0001), with a quarter layer of O in hcp hollows (2×2)", "series": ["Adsorption of compounds of Ti on Ru(0001), with a quarter layer of O in hcp hollows (2×2), changing the ligands", "Adsorption of the compounds M(NMe2)4 on Ru(0001), with a quarter layer of O in hcp hollows (2×2), changing the central atom M", "Adsorption of Ti(NMe2)4 on metals with adsorbed O, changing the metal, with its usual cover of O", "Adsorption of Ti(NMe2)4 on the metals, nitrides and oxides that meet in selective deposition, changing the surface", "Adsorption of Ti(NMe2)4 on Ru(0001), changing how the surface is ended"], "definition": "The energy of the slab with one adsorbate, less those of the relaxed clean slab and the free adsorbate, so that a negative one means binding. It has no zero-point, thermal or spin–orbit term.", "method": "Plane-wave PAW DFT, with a dipole correction and Gaussian smearing of 0.2 eV, extrapolated to none. r²SCAN+rVV10 relaxed the slabs at a cutoff of 570 eV with a shifted 2×2 mesh, and their energies are single points with a shifted 3×3 mesh. rev-vdW-DF2 and vdW-DF2 each relaxed the lowest structure and its references again, with no search of its own (so a looser form may be lower in it) and with the slab scaled to its own lattice, at 510 eV (570 for vdW-DF2). The free adsorbate is in a box, at Γ with 0.01 eV of smearing, relaxed from a conformer that the learned potential OrbMol chose. The DFT code's cutoffs are the middle of a smooth edge, and its single points have its search for lower electronic states. The slab's runs have no spin, and that with the adsorbate was tested for a magnetic state.", "slab": "The slab was cut from the bulk crystal, with 4 atomic layers. The lowest 2 are held at the bulk's places. Its cell has 64 Ru and 4 O, and one adsorbate on one side, which is 0.99 per nm².", "search": "The learned potential PET-MAD with D3 and another learned potential proposed poses from 240 starts and 48 further moves. DFT took a few steps in 10 trials, and went on to relax 3. The search was for the whole molecule, and didn't look for its reactions, whose products may lie much lower. Starts were put in contact, so a barrier may lie between the gas and a structure here.", "known_errors": "This sort of face wasn't checked against measurements. On others r²SCAN+rVV10 mostly bound small adsorbates too strongly, with mean errors of 23% for atoms, radicals and CO on bare metals, 31% for other molecules there and 41% on bare conducting compounds. Against the RPA on its own structures, on Cu, Ru, Mo and TiN, r²SCAN+rVV10 bound molecules more strongly by 0.42 eV on average (44%, in 38 cases), and atoms and radicals by 0.45 eV (12%, in 17). rev-vdW-DF2 did so by 21% and 13%. In 70 random cases, two searches that were at least as thorough as this one differed by over 0.05 eV in five (by up to 1.2 eV, or about 50%), and in a sixth only one of them found a minimum with the molecule whole. So a lower structure is missed in a few per cent or more. In 25 cases, 1.3 to 2 times the area moved the energy by 0.02 eV on average (1%), and 0.19 at most. On ten metallic faces two more held layers moved CO's and O's energies by 0.06 eV on average (2%), and by 0.13 at most.", "adsorption_energy_eV": {"r²SCAN+rVV10": -2.59, "rev-vdW-DF2": -1.96, "vdW-DF2": -1.18}, "agreement": "The 3 functionals agree on the sign. They span 1.41 eV, or 54% of r²SCAN+rVV10's value.", "log10_of_the_desorption_rate_per_s": {"about": "Only an estimate, which takes the binding energy for the barrier. Its prefactor of 1e16 per second is assumed, and could be off by two or three powers of ten. Each 0.1 eV of error in the energy is about another, and r²SCAN+rVV10 mostly binds too strongly, so the true rate is probably higher, and may lie outside the range. A reaction may come first.", "150 °C": {"r²SCAN+rVV10": -15, "range_over_the_functionals": [-15, 2]}, "300 °C": {"r²SCAN+rVV10": -7, "range_over_the_functionals": [-7, 6]}}, "in_r²SCAN+rVV10": {"geometry": {"about": "A bond here is a distance within 0.4 Å of the sum of two covalent radii, or 0.3 Å with H.", "binding": "Its Ti is bonded to 1 O of the surface; 2 of its N are each bonded to 1 Ru of the surface.", "bonds_to_the_surface": {"adsorbate Ti (which had bonds to 4 N) to surface O (which had bonds to 3 Ru)": {"ang": [1.97], "bond_index_ICOBI": [0.51]}, "adsorbate N (which had bonds to 2 C and 1 Ti) to surface Ru (which had 1 O among its neighbours)": {"ang": [2.22, 2.22], "bond_index_ICOBI": [0.4, 0.39]}}, "height_of_its_lowest_N_over_the_outermost_O_ang": 1.2, "its_most_changed_bonds_free_and_adsorbed_ang": {"Ti–N": [[1.913, 2.148], [1.913, 2.136], [1.913, 1.904], [1.913, 1.904]], "C–N": [[1.442, 1.466], [1.442, 1.465], [1.447, 1.469], [1.447, 1.469]], "C–H": [[1.094, 1.11], [1.094, 1.105], [1.094, 1.105], [1.1, 1.094]]}, "largest_move_in_the_slab_but_for_H_ang": {"Ru": 0.24}, "shortest_distance_to_its_periodic_images_ang": 2.85}, "parts_of_the_energy_eV": {"straining_the_slab": 0.7, "straining_the_adsorbate": 2.06, "between_its_periodic_images_without_the_slab": -0.04, "joining_the_two_in_those_shapes": -5.31}, "rVV10's_term_within_the_whole_eV": -1.41, "bader_charges_e": {"net_on_the_adsorbate's_atoms": 0.3, "at_its_closest_bonds_before_and_after": {"adsorbate Ti (which had bonds to 4 N)": [2.07, 2.1], "surface O (which had bonds to 3 Ru)": [-0.93, -1.09], "adsorbate N (which had bonds to 2 C and 1 Ti)": [-1.22, -1.12], "surface Ru (which had 1 O among its neighbours)": [0.24, 0.34]}}, "dipole_of_the_free_adsorbate_debye": 0.01, "work_function_clean_and_covered_eV": [5.29, 3.21], "d_band_centre_of_the_clean_site_from_the_fermi_level_eV": {"Ru": -1.81}, "other_relaxed_structures": [{"binding": "Its Ti is bonded to 1 O of the surface; 2 of its N are each bonded to 1 Ru of the surface.", "closest_bonds": ["adsorbate Ti (which had bonds to 4 N) to surface O (which had bonds to 3 Ru), 2.04 Å", "adsorbate N (which had bonds to 2 C and 1 Ti) to surface Ru, 2.24 Å"], "energy_from_the_same_zero_eV": -2.55}, {"binding": "3 of its H are each bonded to 1 Ru of the surface.", "closest_bonds": ["adsorbate H (which had bonds to 1 C) to surface Ru, 1.98 Å", "adsorbate H (which had bonds to 1 C) to surface Ru, 2.02 Å"], "energy_from_the_same_zero_eV": -2.01}], "structure": {"about": "In Å, from the slab's nearest atom, with z along the outward normal.", "cell_ang": [[10.788, 0.0, 0.0], [-5.394, 9.343, 0.0], [0.0, 0.0, 31.0]], "adsorbate": ["Ti 0.77 0.49 1.74", "C -1.80 2.03 1.38", "N -0.36 2.20 1.14", "C 0.05 3.46 1.78", "H -2.00 1.81 2.44", "H -2.36 2.93 1.12", "H -2.20 1.15 0.82", "H -0.55 4.30 1.41", "H 1.10 3.66 1.58", "H -0.11 3.39 2.87", "C 0.24 -0.58 4.48", "N -0.26 -0.25 3.16", "C -1.56 -0.85 2.93", "H 0.21 -1.67 4.64", "H 1.28 -0.27 4.60", "H -0.36 -0.11 5.27", "H -1.88 -0.73 1.89", "H -2.33 -0.40 3.57", "H -1.54 -1.93 3.14", "C 3.05 -1.58 1.80", "N 1.76 -1.32 1.15", "C 0.89 -2.48 1.41", "H 3.77 -0.80 1.56", "H 3.48 -2.54 1.47", "H 2.91 -1.62 2.89", "H -0.10 -2.34 0.94", "H 1.35 -3.41 1.06", "H 0.70 -2.59 2.48", "C 2.19 2.06 3.79", "N 2.25 1.43 2.49", "C 3.44 1.83 1.78", "H 1.23 1.89 4.28", "H 2.98 1.68 4.45", "H 2.33 3.15 3.70", "H 3.50 1.31 0.81", "H 3.47 2.91 1.60", "H 4.36 1.54 2.31"], "nearest_atoms_of_the_slab": ["O 0.00 0.00 0.00", "O -2.55 4.76 -0.09", "Ru 1.63 -0.79 -1.01", "Ru -2.54 1.65 -1.32", "Ru 0.12 1.82 -1.00", "Ru 2.83 1.64 -1.29", "Ru 0.16 -3.02 -1.31", "O 5.56 0.10 -0.08", "O 2.87 4.76 -0.07", "Ru -1.11 3.99 -1.28", "Ru 2.89 -2.95 -1.28", "Ru 4.16 -0.74 -1.26", "Ru 1.44 3.97 -1.25", "Ru 5.55 1.74 -1.23", "Ru -1.30 -0.75 -1.29", "Ru -3.98 3.94 -1.24", "Ru 4.28 3.93 -1.23", "Ru -3.81 -0.74 -1.22", "Ru -2.55 -2.94 -1.22", "Ru 0.17 6.33 -1.35"]}}, "as_the_other_functionals_relaxed_it": {"rev-vdW-DF2": {"lattice_longer_by_percent": 0.5, "bond_from_its_Ti_to_O_ang": 1.98}, "vdW-DF2": {"lattice_longer_by_percent": 3.6, "bond_from_its_Ti_to_O_ang": 2.02}}, "orbital_levels_from_the_vacuum_eV": {"about": "An empty level within 1.2 eV of the vacuum is left out.", "r²SCAN+rVV10": {"free_adsorbate": {"highest_filled": -4.76, "lowest_empty": -1.29}}}, "runs_below": "They are those on the slab with its adsorbate, and any that ran out of memory. The references' had like inputs, and are left out with their warnings. The first steps were stopped after six on purpose, which the DFT code can call a failure.", "run_times": ["run in the DFT code that needed more memory: 79 s on 8 vCPUs (AMD EPYC).", "relaxations with a learned potential, and not DFT (105 atoms): 61 s on one shared H100.", "search for poses with the learned potential PET-MAD-S 1.6.0 and D3 (105 atoms): 1,876 s on 16 vCPUs (AMD EPYC).", "r²SCAN+rVV10 first steps from several poses in the DFT code, 3 runs (105 atoms): 1,051 to 1,616 s each on 8 vCPUs (AMD EPYC, Intel Xeon).", "r²SCAN+rVV10 relaxation, 3 runs (105 atoms): 137 to 449 s each on 8 vCPUs (AMD EPYC, Intel Xeon).", "run in the DFT code that needed more memory: 635 s on 16 vCPUs (AMD EPYC).", "r²SCAN+rVV10 single point (105 atoms): 965 s on 32 vCPUs (AMD EPYC).", "r²SCAN+rVV10 single point, 2 runs (105 atoms): 256 to 615 s each on 16 vCPUs (AMD EPYC, Intel Xeon).", "rev-vdW-DF2 relaxation (105 atoms): 975 s on 8 vCPUs (Intel Xeon).", "rev-vdW-DF2 single point (105 atoms): 72 s on 16 vCPUs (AMD EPYC).", "vdW-DF2 relaxation (105 atoms): 788 s on 8 vCPUs (AMD EPYC).", "vdW-DF2 single point (105 atoms): 119 s on 16 vCPUs (Intel Xeon)."]}